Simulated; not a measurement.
{"formula": "CsCrAs2O7", "space_group": "P2_1/c", "property": "band gap and magnetic moments under pressure", "method": {"name": "r²SCAN+U (U = 1 eV on Cr), from cells of slightly less and more volume with the shape and atoms relaxed, at 0 K", "program": "dft", "known_error": "In our tests of r²SCAN on nine mostly stiff crystals without moments, the gap's dE/d ln V was on average 1.0 eV from the measured one and its dE/dP 7 meV per GPa, though a soft crystal's error per GPa can be many times that, and those tests say nothing of a magnet's slopes."}, "notes": ["The remaining notes are on the crystal's structure and ground state.", "In our tests on oxides, the gap in r²SCAN with a U missed measured ones by 0.5 eV on average, and was about as often too wide as too narrow.", "r²SCAN+U can choose the wrong magnetic order, or give one to a crystal that really has none."], "caution": "Some of these results are doubtful; see the notes after them.", "values": {"gap_slope_with_pressure_meV_per_GPa": 44.1, "gap_slope_with_log_volume_eV": -2.53, "least_direct_gap_slope_with_log_volume_eV": -2.52, "log_moment_slope_with_log_volume": 0.04, "hydrostatic_bulk_modulus_GPa": 57.4}, "structure": {"cell": {"a": 7.94, "b": 10.115, "c": 8.685, "beta": 105.92}, "sites": [["Cs", "4e", 0.1792, 0.1965, 0.0441], ["Cr", "4e", 0.2393, 0.6009, 0.2668], ["As", "4e", 0.1358, 0.5895, 0.8408], ["As", "4e", 0.4304, 0.6315, 0.686], ["O", "4e", 0.0169, 0.5074, 0.276], ["O", "4e", 0.0968, 0.7404, 0.7587], ["O", "4e", 0.1523, 0.5804, 0.0334], ["O", "4e", 0.2956, 0.6054, 0.505], ["O", "4e", 0.3372, 0.5361, 0.8134], ["O", "4e", 0.3655, 0.075, 0.7817], ["O", "4e", 0.4414, 0.7116, 0.2531]], "relaxed_in": "r²SCAN+U (U = 1 eV on Cr)", "starting_structure": "a measured one from the Crystallography Open Database"}, "ground_state": {"method": "r²SCAN+U", "program": "dft", "energy_above_hull_meV_per_atom": 0, "band_gap_eV": 2.85, "magnetic_order": "antiferromagnetic"}, "notes_on_the_results": {"notes": ["With 2% less and more volume (steps of 0.02 in ln V), and the shape and atoms relaxed, in the same magnetic order, the pressure changes by +1.19 and −1.11 GPa, which is a bulk modulus of 57.4 GPa. Each 1% of volume changes a by 0.35%, b by 0.38% and c by 0.28%, and the angles too.", "The r²SCAN+U gap changes by +50 meV when squeezed and by −51 meV when stretched, so dE/d ln V is −2.53 eV and dE/dP is 44.1 meV per GPa.", "The gap stays direct, so the least direct gap has nearly the same slope.", "The integral of the spin density's size, which is 0.29 μB per atom, changes by −0.09% when squeezed and by +0.09% when stretched, so d ln m/d ln V is 0.04.", "Its elastic constants didn't settle whether the structure is mechanically stable, and these results are for it with its symmetry kept."]}, "run_times": {"this_property": ["r²SCAN+U relaxation in a fixed cell, 9 runs (88 atoms, 36 k-points, spin-polarised): from 80 s (2 steps) to 8.1 min (6 steps) on 16 vCPUs, summing to 29 min.", "r²SCAN+U single point with band energies, 3 runs (88 atoms, 36 k-points, bands at 18 k-points, spin-polarised): 74 s to 3.3 min each on 16 vCPUs, summing to 5.8 min.", "Together these used 9.3 vCPU-hours."]}}